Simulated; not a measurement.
{"formula": "SrPd(SeO3)2", "space_group": "C2/c", "property": "electronic permittivity and Born charges", "method": {"name": "HSE06 perturbation theory, with the ions held, on the structure from r²SCAN", "program": "dft", "known_error": "In our tests of HSE06 on 19 crystals without moments, the electronic permittivity was typically 2% from the measured one, and at worst 35% too low."}, "notes": ["The indices and the reflectance, at normal incidence, hold well below the gap and above the vibrations, and the polarisability is by Clausius and Mossotti's relation. A single permittivity is a mean over directions, and the single index and the reflectance follow from the mean electronic permittivity. The principal indices are listed lowest first, and the birefringence is their spread.", "Tensors have x along a and y in the plane of a and b, and a Born tensor is that of the atom at its site's listed position, with a row for each direction of the field. An element's sites are numbered in the structure's order.", "The structure's stability wasn't tested in HSE06.", "The remaining notes are on the crystal's structure and ground state.", "In our tests on compounds of Rh, Ir, Pd, Pt or Au with oxygen or a halogen, the gap in r²SCAN was typically 30 to 50% narrower than HSE06's, which may itself be too wide."], "values": {"electronic_permittivity": 3.44, "refractive_index": 1.85, "principal_refractive_indices": [1.69, 1.869, 1.989], "birefringence": 0.3, "reflectance_below_the_gap": 0.089, "electronic_polarisability_Å3_per_formula_unit": 17.0, "electronic_permittivity_tensor": [[3.07, 0, 0.3], [0, 3.96, 0], [0.3, 0, 3.28]], "born_charges_e": [{"site": "Sr", "mean": 2.66, "tensor": [[2.42, 0, -0.06], [0, 2.37, 0], [0.06, 0, 3.19]]}, {"site": "Pd", "mean": 1.54, "tensor": [[0.38, -0.19, 0.48], [-0.58, 2.44, -0.35], [0.12, -0.07, 1.81]]}, {"site": "Se", "mean": 2.82, "tensor": [[2.46, -0.03, 0.57], [0.44, 3.76, 0.13], [1.0, -0.29, 2.24]]}, {"site": "O1", "mean": -1.67, "tensor": [[-0.98, -0.63, 0], [-1.01, -2.74, -0.11], [-0.29, -0.5, -1.29]]}, {"site": "O2", "mean": -1.68, "tensor": [[-1.55, 0.66, -0.02], [1.16, -2.26, 0.43], [-0.49, 0.51, -1.24]]}, {"site": "O3", "mean": -1.58, "tensor": [[-1.34, -0.02, -0.76], [-0.17, -1.17, 0.28], [-0.31, 0.33, -2.21]]}]}, "structure": {"cell": {"a": 8.161, "b": 5.187, "c": 15.038, "beta": 91.53}, "sites": [["Sr", "4e", 0, 0.0587, 0.25], ["Pd", "4a", 0, 0, 0], ["Se", "8f", 0.1423, 0.4924, 0.0946], ["O", "8f", 0.0484, 0.2122, 0.6099], ["O", "8f", 0.0325, 0.2977, 0.4147], ["O", "8f", 0.2005, 0.4278, 0.1993]], "relaxed_in": "r²SCAN", "starting_structure": "a guess, made by putting other elements into another crystal's structure, and relaxing or resizing it with learned potentials"}, "ground_state": {"method": "r²SCAN", "program": "dft", "energy_above_hull_meV_per_atom": 0, "magnetic_order": "none"}, "run_times": {"this_property": ["HSE06 single point (20 atoms, 15 k-points): 22 s on 16 vCPUs (AMD EPYC).", "HSE06 DFPT permittivity and Born charges with their ground state (20 atoms, 15 k-points, further k-points of its own for the field's response): 70 s on 16 vCPUs (AMD EPYC).", "Together these used 25 vCPU-minutes."]}}